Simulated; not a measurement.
{"formula": "CaAgP", "space_group": "P-62m", "property": "Seebeck coefficient against doping and temperature", "of": {"carriers": "electrons"}, "method": {"name": "Boltzmann equation at a constant relaxation time, on HSE06's bands with spin–orbit coupling, as our own script fitted them to its levels and r²SCAN's", "program": "The DFT code and BoltzTraP2 26.3.1", "known_error": "In our tests on five undoped semimetals at 300 K, it had the wrong sign in two, and missed the measured coefficients by 8 to 79 μV/K, while it gave another, Fe₂VAl, a false gap of about 1 eV. In later tests with the DFT code on ScAs and WSi₂, whose bands overlap by over 1 eV, it had the right signs, and missed their small coefficients by up to 7 μV/K. In our tests on 16 doped crystals with gaps under 1 eV in r²SCAN, it missed 66 measured coefficients by 20 μV/K in the median, and nine in ten by under 70."}, "notes": ["BoltzTraP2 interpolated the bands from 75 k-points that symmetry leaves distinct, and misses further points near the edges by about 2 meV.", "The undoped values hang on the gap, and the coefficient above all on the assumption that electrons and holes have the same relaxation time. At 300 K they hold only for a perfect crystal, since a real one's defects can outnumber so few carriers.", "Each mass is that of one parabolic band with as many electrons and the same conductivity or Seebeck coefficient. Those are of the electrons alone, and count the undoped crystal's own among them.", "The values without an axis are for grains of all orientations side by side.", "While one sign of carrier conducts, the coefficient depends on how the relaxation time changes with energy, and not on its length. The second set of values has scattering in proportion to the density of states, which in doped crystals missed measurements by more, nearly always falling short, and sometimes had the wrong sign.", "Doping only moves the Fermi level in the static crystal's bands, which is crude at 10²¹ per cm³. Phonon drag and polarons are left out, and whether the crystal can be so doped or so heated isn't calculated."], "caution": "Some of these results are doubtful; see the notes after them.", "structure": {"cell": {"a": 7.031, "c": 4.184}, "sites": [["Ca", "3f", 0.4119, 0, 0], ["Ag", "3g", 0.7482, 0, 0.5], ["P", "1a", 0, 0, 0], ["P", "2d", "1/3", "2/3", 0.5]], "relaxed_in": "r²SCAN", "starting_structure": "a measured one from the Crystallography Open Database"}, "values": {"net_doping_per_cm3": [1e+18, 1e+19, 1e+20, 1e+21], "seebeck_coefficient_microvolt_per_K": {"300 K": [-160, -54, null, null], "600 K": [-159, -106, null, null], "900 K": [-65, -140, null, null]}, "seebeck_coefficient_with_scattering_by_density_of_states_microvolt_per_K": {"300 K": [-106, -12, null, null], "600 K": [-148, -38, null, null], "900 K": [-116, -66, null, null]}, "seebeck_coefficient_by_axis_microvolt_per_K": {"a": {"300 K": [-171, -61, null, null], "600 K": [-214, -117, null, null], "900 K": [-154, -159, null, null]}, "c": {"300 K": [-150, -46, null, null], "600 K": [-112, -92, null, null], "900 K": [8, -115, null, null]}}, "conductivity_over_relaxation_time_1e18_per_ohm_m_s": {"300 K": [0.37, 2.5, null, null], "600 K": [0.42, 2.3, null, null], "900 K": [0.87, 2.1, null, null]}, "conductivity_over_relaxation_time_by_axis_1e18_per_ohm_m_s": {"a": {"300 K": [0.25, 2.0, null, null], "600 K": [0.29, 1.9, null, null], "900 K": [0.58, 1.8, null, null]}, "c": {"300 K": [0.62, 3.5, null, null], "600 K": [0.67, 3.1, null, null], "900 K": [1.4, 2.9, null, null]}}, "undoped_seebeck_coefficient_microvolt_per_K": {"300 K": -52, "600 K": -28, "900 K": -18}, "undoped_seebeck_coefficient_with_scattering_by_density_of_states_microvolt_per_K": {"300 K": -264, "600 K": -154, "900 K": -113}, "undoped_seebeck_coefficient_by_axis_microvolt_per_K": {"a": {"300 K": -242, "600 K": -154, "900 K": -123}, "c": {"300 K": 41, "600 K": 49, "900 K": 58}}, "undoped_conductivity_over_relaxation_time_1e18_per_ohm_m_s": {"300 K": 0.022, "600 K": 0.28, "900 K": 0.82}, "undoped_conductivity_over_relaxation_time_by_axis_1e18_per_ohm_m_s": {"a": {"300 K": 0.011, "600 K": 0.16, "900 K": 0.51}, "c": {"300 K": 0.044, "600 K": 0.53, "900 K": 1.4}}, "undoped_carriers_of_each_sign_per_cm3": {"300 K": 3.2e+16, "600 K": 5.7e+17, "900 K": 2.1e+18}, "fermi_level_above_the_conduction_band_bottom_eV": {"300 K": [0.04, 0.19, null, null], "600 K": [0.0, 0.17, null, null], "900 K": [-0.01, 0.13, null, null]}, "conductivity_mass_in_electron_masses": {"300 K": [0.075, 0.11, null, null], "600 K": [0.094, 0.12, null, null], "900 K": [0.12, 0.14, null, null]}, "seebeck_mass_in_electron_masses": {"300 K": [0.067, 0.084, null, null], "600 K": [0.076, 0.09, null, null], "900 K": [0.089, 0.099, null, null]}, "highest_power_factor_over_relaxation_time_1e10_W_per_m_K2_s": {"300 K": 0.97, "600 K": 2.6, "900 K": 5.9}, "doping_at_that_power_factor_per_cm3": {"300 K": 1e+18, "600 K": 8e+18, "900 K": 1e+20}, "seebeck_coefficient_at_that_power_factor_microvolt_per_K": {"300 K": -142, "600 K": -114, "900 K": -73}, "with_a_coefficient_of_at_least_100_microvolt_per_K": {"highest_power_factor_over_relaxation_time_1e10_W_per_m_K2_s": {"900 K": 5.0}, "doping_at_that_power_factor_per_cm3": {"900 K": 3e+19}, "seebeck_coefficient_at_that_power_factor_microvolt_per_K": {"900 K": -101}}, "gap_of_these_bands_eV": 0.18}, "ground_state": {"method": "r²SCAN", "program": "dft", "energy_above_hull_meV_per_atom": 0, "magnetic_order": "none"}, "notes_on_the_results": {"notes": ["The bands are r²SCAN's, corrected by a fit to HSE06's own levels at 51 k-points. Near the edges the fit misses a point that is left out of it by about 14 meV, on average.", "The bands have a gap of 0.18 eV, against a gap of 0.02 eV in r²SCAN with spin–orbit coupling. HSE06 was made self-consistent on a thin k-mesh, which can widen a narrow gap by about 0.05 eV.", "Within 0.3 eV of their bottom, the conduction bands have minima at Γ (one valley).", "If the real crystal has a gap, even HSE06 may leave it too narrow or closed, since the structure was relaxed without one, which can move the bonds that set it.", "The undoped crystal's own electrons and holes change the coefficient by 10 μV/K or more up to 10¹⁸ per cm³ at 600 K and up to 10¹⁹ at 900 K, and the second set's often at heavier doping and lower temperature too. Those values hang on the gap, and on giving electrons and holes the same relaxation time.", "A null Seebeck coefficient at one doping is where the Fermi level would lie over 0.5 eV beyond the gap, which wasn't calculated.", "The highest power factor is sought among the dopings of 10¹⁷ to 10²¹ per cm³ that give the coefficient the carriers' own sign, and leave the Fermi level within 0.5 eV of the gap. At 900 K it is still rising at one of those limits. At 900 K its coefficient is under 100 μV/K in size, so the carriers' own conduction of heat would leave a poor thermoelectric.", "The remaining notes are on the crystal's structure and ground state.", "The ground state's bands, in r²SCAN, touch or overlap only slightly, and that functional can close a real gap."]}, "run_times": {"this_property": ["r²SCAN+SOC single point with band energies, 4 runs (9 atoms, 112 k-points): from 15 s (bands at 20 k-points) to 19 s (bands at 48 k-points) on 16 vCPUs (AMD EPYC), summing to 67 s.", "r²SCAN+SOC single point with band energies (9 atoms, 112 k-points, bands at 9 k-points): 29 s on 4 vCPUs (AMD EPYC).", "Gaussian-process model of a hybrid's correction to the bands, 4 runs: 1 s each on 4 vCPUs (AMD EPYC), summing to 4 s.", "HSE06+SOC single point with band energies, 3 runs (9 atoms, 36 k-points, light settings): from 2.6 min (bands at 12 k-points) to 3.8 min (bands at 18 k-points) on 16 vCPUs (AMD EPYC), summing to 9.3 min.", "BoltzTraP2, band interpolation and Boltzmann transport (9 atoms, 8 bands, 75 irreducible k-points): 8 s on 4 vCPUs (AMD EPYC).", "BoltzTraP2, band interpolation and search for valleys (9 atoms, 8 bands, 75 irreducible k-points): 6 s on 4 vCPUs (AMD EPYC).", "Together these used 2.8 vCPU-hours."]}}